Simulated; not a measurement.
{"formula": "PdAg4Au", "space_group": "C2/m", "property": "Mössbauer parameters", "of": {"nucleus": "197Au"}, "method": {"name": "r²SCAN", "program": "dft", "known_error": "Those of linear gold(I) were 11 to 38% too small, and those of square-planar gold(III) up to 1.9 mm/s off, most of all where the measured one is near zero."}, "notes": ["Spin–orbit coupling is left out, which can move the gradients at and beside Au. In our tests it moved some heavy elements' by next to nothing, and Bi's in Bi₂Se₃ by over half."], "structure": {"cell": {"a": 9.056, "b": 4.098, "c": 5.729, "beta": 107.83}, "sites": [["Pd", "2a", 0, 0, 0], ["Ag", "4i", 0.3333, 0, 0.164], ["Ag", "4i", 0.335, 0, 0.6702], ["Au", "2c", 0, 0, 0.5]], "relaxed_in": "r²SCAN", "starting_structure": "a calculated one from the Alexandria database"}, "values": {"sites": {"Au": {"isomer_shift_mm_per_s": null, "quadrupole_splitting_mm_per_s": -0.9, "Vzz_1e21_V_per_m2": -8.44, "asymmetry": 0.19, "Vzz_axis": "towards a neighbouring Pd"}}}, "ground_state": {"method": "r²SCAN", "program": "dft", "energy_above_hull_meV_per_atom": 0, "magnetic_order": "none"}, "notes_on_the_results": {"notes": ["The parameters are for atoms at rest. Velocities are for the γ ray of 77.3 keV. The splitting has the sign of eQVzz, for the ground level's tabulated quadrupole moment Q of +547 mb (Stone, IAEA, INDC(NDS)-0833, 2021).", "At Au the isomer shift comes out as +1.51 mm/s.", "By Löwdin's projections in the DFT code, Au's d orbitals hold 9.80 electrons, and dxy + dx²−y² − (dxz + dyz)/2 − dz² is +0.01, with z along the axis of Vzz. These counts move charge from anions to cations, so they compare only between sites with like neighbours, and to about 0.03 electron. A positive imbalance makes Vzz more positive, but uneven p orbitals, which aren't counted, often outweigh it.", "The isomer shift is against a source in Pt, from the density at the nucleus by a straight line that is fitted to the measured shifts of 12 sites. It misses those by nearly a fifth of their range, so the shift isn't given as a value."]}, "run_times": {"this_property": ["r²SCAN single point with electric field gradients (6 atoms, 3,840 k-points): 53 s on 16 vCPUs (Intel Xeon).", "r²SCAN single point with electric field gradients on a coarser k-mesh as a check (6 atoms, 1,944 k-points): 55 s on 4 vCPUs (Intel Xeon).", "r²SCAN single point (6 atoms, 972 k-points): 28 s on 4 vCPUs (AMD EPYC).", "Together these used 20 vCPU-minutes."]}}